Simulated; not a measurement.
{"formula": "Ag(O2)F", "space_group": "C222_1", "property": "piezoelectric response", "method": {"name": "r²SCAN, from the Berry phases and stresses of strained cells, the Born charges and the vibrations at Γ, at 0 K, with those charges from Berry phases, and with the electronic permittivity in HSE06, in its magnetic order and averaged over that order's domains", "program": "dft", "known_error": "In our tests of r²SCAN on three crystals like wurtzite, d₃₃ was 2 to 20% from the measured one, and a soft crystal's coefficients, or those whose electrons' and atoms' parts largely cancel, can be much further off; none of those tests was on a magnet."}, "notes": ["Perturbation theory here doesn't take r²SCAN with spin, so the electronic permittivity, on which k² and g rest in part, is HSE06's. In our tests HSE06's electronic permittivity was 5% below the measured one in MnO, and 7 to 25% below PBEsol+U's in four oxides.", "The coefficients are the independent ones of one structural domain, in Voigt's notation, with x along a and y in the plane of a and b. e is for a held strain, and d for a free crystal. Both change sign in the inverted crystal.", "The remaining notes are on the crystal's structure and ground state.", "Where the moments lie on non-metals, the gap in r²SCAN can be far narrower than a hybrid functional's.", "r²SCAN can choose the wrong magnetic order, or give one to a crystal that really has none."], "caution": "Some of these results are doubtful; see the notes after them.", "structure": {"cell": {"a": 4.325, "b": 12.856, "c": 4.155}, "sites": [["Ag", "4b", 0, 0.1715, 0.25], ["O", "8c", 0.242, 0.0458, 0.546], ["F", "4b", 0, 0.7463, 0.25]], "relaxed_in": "r²SCAN", "starting_structure": "a calculated one from the Open Quantum Materials Database"}, "values": {"largest_longitudinal_e_C_per_m2": 0.41, "largest_longitudinal_d_pC_per_N": null, "largest_shear_d_pC_per_N": null, "size_of_hydrostatic_d_pC_per_N": 0.0, "largest_longitudinal_g_mV_m_per_N": null, "largest_thickness_coupling_k2_percent": 7.0, "largest_shear_thickness_coupling_k2_percent": null, "largest_clamped_film_e31f_C_per_m2": null, "largest_harvesting_figure_GPa": null, "e_C_per_m2": {"e14": -0.53, "e25": -0.04, "e36": -0.5}, "d_pC_per_N": null, "elastic_constants_GPa": {"C11": 28.2, "C12": 22.9, "C13": 17.0, "C22": 57.8, "C23": 18.2, "C33": 27.7, "C44": 4.3, "C55": 15.0, "C66": 1.4}}, "ground_state": {"method": "r²SCAN", "program": "dft", "energy_above_hull_meV_per_atom": 69, "magnetic_order": "antiferromagnetic"}, "notes_on_the_results": {"notes": ["Strain coefficients, for a free crystal, as calculated but too unsure to count: d₁₄ = −123, d₂₅ = −2.7 and d₃₆ = −354 pC/N.", "The longitudinal e is largest in size along (x, y, z) = (0.58, 0.58, 0.58), at −0.41 C/m². Of that, −0.15 comes from the electrons with the atoms held, and −0.26 from the atoms' shifts, to which the vibration at 44 cm⁻¹ (61% O and 39% Ag, by kinetic energy) gives −0.14.", "A plate's most nearly longitudinal thickness vibration has a coupling k² of up to 7.0%, with the plate's normal along (x, y, z) = (0.60, 0.57, 0.56). Along it, the static permittivity with the cell held is 7.6, and the stiffness against stretching is 35 GPa. A shear thickness vibration's k² is too unsure to count as a result, since a small error in the forces would change it by more than a quarter.", "A clamped film's transverse coefficient e₃₁,f is too unsure to count as a result, since a small error in the forces would change it by more than a quarter.", "The strain coefficients d are too unsure to count one by one, since together they would change by more than a quarter with C₁₁, C₂₂, … C₆₆ each 1 GPa stiffer and the vibrations stiffer by their likely error. Most of that change comes from the elastic constants. So stiffened, the largest longitudinal d would be 37.5 pC/N, a plate's largest voltage coefficient g would be 409 mV m/N and the largest shear coefficient would be 131 pC/N. The crystal isn't polar, so an equal pressure on all sides gives no polarisation.", "Those oversensitive figures came out as follows: the shear k² 59.4%, e₃₁,f 1.12 C/m², e₃₁,f²/ε 12.2 GPa, the largest longitudinal d 92.3 pC/N, a plate's largest g 689.0 mV m/N and the largest shear coefficient 353.7 pC/N.", "A comparison in PBEsol, on the crystal relaxed again, gave no result. With the atoms free, the lowest eigenvalue of the elastic constants, which counts a shear's constant twice, is −53.5 GPa, and still −28.9 GPa with the vibrations and strains stiffened by their error, so the crystal is mechanically unstable. That relaxation, and any run in PBEsol with phonons or Berry phases, count in this record's times, but not in its values.", "The remaining notes are on the crystal's structure and ground state.", "The crystal's relaxation began in space group P2_1 with 8 atoms in the primitive cell, and ended within 0.03 Å of the higher symmetry of space group C222_1.", "Only estimates put some other structures of this formula higher, so one may still be lower. They rest partly on a stored DFT result in the DFT code's r²SCAN+D3, shifted by a fit to the scale of the DFT code's r²SCAN, and partly on a structure that a learned potential relaxed, and DFT didn't."]}, "run_times": {"this_property": ["r²SCAN finite-difference Γ-point phonons with their ground state, 2 runs (8 atoms, spin-polarised): 4.2 min (192 k-points) and 13 min (756 k-points) on 16 vCPUs (AMD EPYC).", "r²SCAN single point with Berry-phase polarisation, 62 runs (8 atoms, spin-polarised): from 14 s to 32 s (both of those: 320 k-points) on 16 vCPUs, summing to 22 min.", "HSE06 single point (8 atoms, 72 k-points, spin-polarised): 35 s on 16 vCPUs (AMD EPYC).", "HSE06 DFPT permittivity and Born charges with their ground state (8 atoms, 72 k-points, further k-points of its own for the field's response, spin-polarised): 4.1 min on 16 vCPUs (AMD EPYC).", "PBEsol single point, 2 runs (8 atoms): 10 s (72 k-points, spin-polarised) and 23 s (384 k-points) on 4 vCPUs (AMD EPYC).", "PBEsol relaxation, 4 runs (8 atoms): from 9 s (192 k-points, 2 steps) to 38 s (196 k-points, spin-polarised, 12 steps) on 16 vCPUs (AMD EPYC), summing to 90 s.", "PBEsol single point with band energies (8 atoms, 192 k-points, bands at 522 k-points): 14 s on 16 vCPUs (AMD EPYC).", "PBEsol single point with band energies (8 atoms, 192 k-points, bands at 45 k-points): 16 s on 4 vCPUs (AMD EPYC).", "PBEsol DFPT Γ-point phonons, permittivity and Born charges with their ground state (8 atoms, 192 k-points, further k-points of its own for the field's response): 33 s on 16 vCPUs (AMD EPYC).", "PBEsol DFPT Γ-point phonons with their ground state (8 atoms, 840 k-points): 74 s on 16 vCPUs (AMD EPYC).", "PBEsol single point with Berry-phase polarisation, 13 runs (8 atoms, 924 k-points): 11 to 16 s each on 16 vCPUs (AMD EPYC), summing to 3.1 min.", "Together these used 13 vCPU-hours."]}}